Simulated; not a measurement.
{"formula": "Ba2BiRuO6", "space_group": "Fm-3m", "property": "infrared spectrum", "method": {"name": "r²SCAN, from the harmonic vibrations at Γ and the Born charges, with those charges from Berry phases, and with the electronic permittivity in HSE06", "program": "dft", "known_error": "In our tests of r²SCAN on 200 measured infrared and Raman lines of 41 crystals, half of the frequencies were within 1.6% and nine in ten within 7%, soft ones worst, but no intensity was compared with a measurement; none of those tests was on a magnet."}, "notes": ["In our tests HSE06's electronic permittivity was 5% below the measured one in MnO, and 7 to 25% below PBEsol+U's in four oxides.", "By symmetry, the optical modes are A1g + Eg + 2T2g, seen in Raman spectra alone; 4T1u, seen in infrared spectra alone; and T1g + T2u, seen in neither.", "Only a few kinds of bond are examined in naming a mode's motion, so it may also stretch others.", "The magnetic order has less symmetry than the atoms, and the modes are averaged over its domains, so any splitting that it causes is left out.", "The lines are at their harmonic, transverse frequencies, and a negative one is imaginary. Stability away from Γ wasn't calculated. Intensities are areas, averaged over directions and for a mole of the formula as it's written. A relative one has the largest as 100, and is null where symmetry forbids the line. Only the main shares of the kinetic energy are given.", "The values leave out spin–orbit coupling.", "The remaining notes are on the crystal's structure and ground state.", "With spin–orbit coupling a gap in r²SCAN is usually too narrow, so it needn't be nearer the real one than the gap without.", "The magnetic orders were compared without spin–orbit coupling, which is strong on Ru, and can change which is lowest.", "r²SCAN can choose the wrong magnetic order, or give one to a crystal that really has none."], "caution": "Some of these results are doubtful; see the notes after them.", "structure": {"cell": {"a": 8.487}, "sites": [["Ba", "8c", 0.25, 0.25, 0.25], ["Bi", "4a", 0, 0, 0], ["Ru", "4b", 0.5, 0.5, 0.5], ["O", "24e", 0.2691, 0, 0]], "relaxed_in": "r²SCAN", "starting_structure": "a calculated one from the Alexandria database"}, "values": {"infrared_active_lines": 4, "strongest_line_cm-1": null, "as_calculated_for_the_unstable_structure": {"strongest_line_cm-1": 378, "its_intensity_km_per_mol": 13013, "total_intensity_km_per_mol": 21863, "highest_polar_longitudinal_frequency_cm-1": 672, "lines": [{"frequency_cm-1": -86, "symmetry": "T1g", "relative_intensity": null, "raman_active": false, "kinetic_energy": "O 100%", "motion": "turns RuO₆ groups"}, {"frequency_cm-1": 85, "symmetry": "T1u", "relative_intensity": 27, "raman_active": false, "kinetic_energy": "Ba 47%, O 38%"}, {"frequency_cm-1": 90, "symmetry": "T2g", "relative_intensity": null, "raman_active": true, "kinetic_energy": "Ba 99%"}, {"frequency_cm-1": 114, "symmetry": "T1u", "relative_intensity": 33, "raman_active": false, "kinetic_energy": "Bi 63%, O 25%"}, {"frequency_cm-1": 189, "symmetry": "T2u", "relative_intensity": null, "raman_active": false, "kinetic_energy": "O 100%", "motion": "bends RuO₆ groups"}, {"frequency_cm-1": 306, "symmetry": "T1u", "relative_intensity": 7, "raman_active": false, "kinetic_energy": "Ru 57%, O 39%", "motion": "bends RuO₆ groups"}, {"frequency_cm-1": 322, "symmetry": "T2g", "relative_intensity": null, "raman_active": true, "kinetic_energy": "O 99%", "motion": "bends RuO₆ groups"}, {"frequency_cm-1": 378, "symmetry": "T1u", "relative_intensity": 100, "raman_active": false, "kinetic_energy": "O 83%, Ru 15%", "motion": "stretches Ru–O antisymmetrically"}, {"frequency_cm-1": 528, "symmetry": "Eg", "relative_intensity": null, "raman_active": true, "kinetic_energy": "O 100%", "motion": "stretches Ru–O antisymmetrically"}, {"frequency_cm-1": 706, "symmetry": "A1g", "relative_intensity": null, "raman_active": true, "kinetic_energy": "O 100%", "motion": "stretches Ru–O symmetrically"}]}}, "ground_state": {"method": "r²SCAN", "program": "dft", "energy_above_hull_meV_per_atom": 0, "magnetic_order": "antiferromagnetic"}, "notes_on_the_results": {"notes": ["No line or strength counts as a value, since the structure is unstable.", "The Born charges, as means over directions and each element's atoms, are 2.78 for Ba, 6.78 for Bi, 7.71 for Ru and −3.34 for O. A line's dipole needn't follow from the mean Born charges, since their principal values run from −6.89 to −1.56 for O. A flat surface's strongest phonon polariton, at which the permittivity is −1, lies at 639 cm⁻¹.", "An imaginary frequency means that in r²SCAN the crystal would distort along that vibration. Moving the atoms along the vibration at 86i cm⁻¹ would lower the space group to I4/m, R-3 or C2/m, or further, depending on how its components are combined.", "The remaining notes are on the crystal's structure and ground state.", "Without a U, the gap in r²SCAN of a compound with moments on an open d shell can be several times too narrow."]}, "run_times": {"this_property": ["r²SCAN finite-difference Γ-point phonons with their ground state (20 atoms, 72 k-points, spin-polarised): 2.8 min on 16 vCPUs (Intel Xeon).", "r²SCAN single point with Berry-phase polarisation, 13 runs (20 atoms, 180 k-points, spin-polarised): 9 to 86 s each on 16 vCPUs, summing to 7.2 min.", "HSE06 single point (20 atoms, 36 k-points, spin-polarised): 71 s on 16 vCPUs (Intel Xeon).", "HSE06 DFPT permittivity and Born charges with their ground state (20 atoms, 36 k-points, further k-points of its own for the field's response, spin-polarised): 27 min on 32 vCPUs (Intel Xeon).", "Together these used 17 vCPU-hours."]}}